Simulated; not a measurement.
{"formula": "La5Mg3", "space_group": "P4/mmm", "property": "plasma frequency and Fermi velocity", "method": {"name": "r²SCAN", "program": "The DFT code and BoltzTraP2 26.3.1", "known_error": "In our tests on 28 metals, its plasma frequencies missed the measured ones by 13% in the median and were mostly too high, most of all in the magnets Fe and FeSn, at 1.7 and 2.6 times the measured."}, "notes": ["BoltzTraP2 interpolated the bands from 207 irreducible k-points. The sums over the Fermi surface are at 300 K, without spin–orbit coupling. The plasma frequency is Drude's, unscreened. All electrons are taken to have one mean free path λ, which isn't calculated. Correlations that make electrons heavier are left out.", "These are the figures of the magnetic order that is given, and can change much with that order.", "The remaining notes are on the crystal's structure and ground state.", "r²SCAN can give a metal moments that are too large, or that the real one lacks, and can choose the wrong order."], "caution": "The crystal's structure or ground state is in some doubt; see the notes after the results.", "values": {"plasma_frequency_eV": 2.81, "rms_fermi_velocity_1e5_m_per_s": 3.41, "resistivity_times_mean_free_path_1e-16_ohm_m2": 23.5, "lowest_plasma_frequency_eV": 1.72, "highest_plasma_frequency_eV": 3.22, "resistivity_times_mean_free_path_along_best_axis_1e-16_ohm_m2": 18.1, "resistivity_times_mean_free_path_along_worst_axis_1e-16_ohm_m2": 58.0, "spin_polarisation_of_current_percent": 26}, "structure": {"cell": {"a": 3.983, "c": 16.831}, "sites": [["La", "1a", 0, 0, 0], ["La", "2g", 0, 0, 0.2353], ["La", "2h", 0.5, 0.5, 0.3834], ["Mg", "1b", 0, 0, 0.5], ["Mg", "2h", 0.5, 0.5, 0.118]], "relaxed_in": "r²SCAN", "starting_structure": "a calculated one from the Alexandria database"}, "ground_state": {"method": "r²SCAN", "program": "dft", "energy_above_hull_meV_per_atom": 9, "magnetic_order": "ferromagnetic", "kind_of_order_is_decided_in_this_method": false}, "notes_on_the_results": {"notes": ["The plasma frequency is 3.22 eV in the ab plane and 1.72 along c, with a root mean square of 2.81.", "The resistivity times λ is 18.1 × 10⁻¹⁶ Ω m² in the ab plane and 58.0 along c, with a harmonic mean of 23.5.", "The mean plasma frequency is 2.23 eV for the majority spin and 1.71 eV for the minority spin, which add in squares. In these sums the two spins have 0.50 and 0.36 states per eV and atom, with root-mean-square velocities of 3.56 and 3.21 × 10⁵ m/s. With one relaxation time, the current's spin polarisation is 26%, in favour of the majority spin.", "The remaining notes are on the crystal's structure and ground state.", "The magnetic order is undecided, since the lowest states are too close to rank with confidence."]}, "run_times": {"this_property": ["r²SCAN single point with band energies, 5 runs (8 atoms, 324 k-points, spin-polarised): from 20 s (bands at 40 k-points) to 37 s (bands at 320 k-points) on 16 vCPUs (AMD EPYC), summing to 2.3 min.", "BoltzTraP2, band interpolation and Boltzmann transport, 3 runs (8 atoms): from 4 s (14 bands, 40 irreducible k-points) to 5 s (15 bands, 207 irreducible k-points) on 4 vCPUs (AMD EPYC), summing to 13 s.", "Together these used 38 vCPU-minutes."]}}